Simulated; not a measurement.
{"formula": "Cu2Pd3O8", "space_group": "C2/m", "property": "magnetic ordering temperature, exchange couplings and magnons", "method": {"name": "r²SCAN linear response, with a classical Monte Carlo", "program": "The DFT code and UppASD 6.0.2"}, "notes": ["The spins are turned slightly, with all the electrons free to relax, and the energy is mapped on E = −Σ J e·e over pairs of unit vectors, so a positive J favours parallel spins.", "The magnons are from linear spin-wave theory without anisotropy.", "The response leaves out the U with which the crystal was relaxed.", "The Curie–Weiss temperature is much rougher than an ordering temperature, and can have the wrong sign where couplings compete.", "A coupling's neighbours are the number of such pairs that an atom of its first site has, on average.", "With the same couplings, quantum spins S would have mean-field and Curie–Weiss temperatures (S + 1)/S times as large as these classical ones.", "The remaining notes are on the crystal's structure and ground state.", "In our tests on ten oxides and oxychlorides of divalent Cu, the gap in r²SCAN with a U missed measured ones by 0.4 eV on average, and was from 1.0 too narrow to 0.4 too wide.", "r²SCAN+U can choose the wrong magnetic order, or give one to a crystal that really has none.", "Where Cu is beyond divalent, the gap and the moments can be false: r²SCAN with a U gave both to LaCuO₃, whose films are paramagnetic metals (Wang et al., arXiv:2504.07369, 2025)."], "caution": "Some of these results are doubtful; see the notes after them.", "structure": {"cell": {"a": 9.622, "b": 5.858, "c": 5.206, "beta": 101.08}, "sites": [["Cu", "4i", 0.2867, 0, 0.9365], ["Pd", "2a", 0, 0, 0], ["Pd", "4h", 0, 0.253, 0.5], ["O", "4i", 0.1078, 0, 0.365], ["O", "4i", 0.3921, 0, 0.6221], ["O", "8j", 0.1249, 0.2297, 0.8606]], "relaxed_in": "r²SCAN+U (U = 3 eV on Cu)", "starting_structure": "a calculated one from the Alexandria database"}, "values": {"neel_temperature_K": 73, "mean_field_temperature_K": 175, "curie_weiss_temperature_K": -155, "model_keeps_the_order": true, "magnon_bandwidth_meV": 107, "fastest_magnon_speed_km_per_s": 44, "slowest_magnon_speed_km_per_s": 8.2, "mean_spins_with_what_they_induce_μB": {"Cu": 0.86}, "chief_couplings": [{"pair": "Cu–Cu", "distance_Å": 3.11, "neighbours": 2, "spins": "opposed", "J_meV": -19.6}, {"pair": "Cu–Cu", "distance_Å": 4.03, "neighbours": 1, "spins": "opposed", "J_meV": -0.21}, {"pair": "Cu–Cu", "distance_Å": 5.68, "neighbours": 1, "spins": "opposed", "J_meV": -0.8}, {"pair": "Cu–Cu", "distance_Å": 6.48, "neighbours": 1, "spins": "opposed", "J_meV": -2.5}, {"pair": "Cu–Cu", "distance_Å": 7.01, "neighbours": 4, "spins": "parallel", "J_meV": 0.5}]}, "ground_state": {"method": "r²SCAN+U", "program": "dft", "energy_above_hull_meV_per_atom": 34, "magnetic_order": "antiferromagnetic"}, "notes_on_the_results": {"notes": ["In this calculation it is an insulator, with a gap of 0.40 eV. That is judged on a k-mesh, between whose points so narrow a gap may close.", "All of one atom's couplings add up to: Cu +45.2 meV. In such a sum each counts as positive where it favours this order. The model fades them out between 7 and 14 Å, and each sum is of the faded ones, though the chief couplings are given whole. In the model, parallel spins lie 43 meV per spin above this order, with the structure held.", "In the model this order is stable against every small turn, so no spiral, canting or other order lies lower.", "The response is on a k-mesh of 216 points, with a smearing of 0.05 eV.", "On Cu, r²SCAN's magnons are probably too high, as Sr₂CuO₂Cl₂'s are by nearly half."]}, "run_times": {"this_property": ["r²SCAN single point (13 atoms, 5×5×5 k-mesh, spin-polarised, light settings): 51 s on 4 vCPUs (AMD EPYC).", "r²SCAN single point with exchange couplings (13 atoms, 216 k-points, spin-polarised): 6.3 min on 16 vCPUs (Intel Xeon).", "UppASD, classical Heisenberg Monte Carlo temperature scan with the model's ground state and spin waves (2 spins and 160 couplings per cell, supercells of some thousands of spins): 3.4 min on 2 vCPUs (AMD EPYC).", "Together these used 1.9 vCPU-hours."]}}